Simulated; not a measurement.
{"material": "amorphous Ge₂₃Se₅₃S₂₄", "nominal_atomic_percent": {"Ge": 23.0, "S": 24.0, "Se": 53.0}, "how_its_cells_were_made": "A learned potential (a NEP) cooled 6 melts of about 100 atoms (starting temperature 1200 K) at 0.7 K/ps, under 0.3 GPa, and another, PET-MAD, annealed them. VASP, in r²SCAN+rVV10 without spin, then relaxed each glass's atoms and volume at 0 K. The melts were cooled under a load, which was chosen to bring six trial glasses near their measured densities. So fast a quench leaves more disorder than a real glass has, and the composition may really crystallise or unmix.", "cell": "Number 3 of 6. One cell's values scatter about the glass's.", "atoms_in_the_cell": {"Ge": 23, "S": 24, "Se": 53}, "structure": {"method": "A learned potential's quench, last relaxed in r²SCAN+rVV10 by our DFT code.", "cubic_cell_side_angstrom": 14.286, "positions_angstrom": {"Ge": [[7.4, 13.82, 7.2], [14.15, 13.37, 7.88], [8.1, 2.42, 9.49], [11.32, 1.67, 11.62], [0.13, 5.15, 6.67], [0.51, 10.27, 8.81], [11.46, 5.04, 9.54], [8.98, 3.39, 4.21], [4.4, 13.06, 12.57], [3.0, 6.74, 5.57], [3.25, 10.51, 0.35], [0.19, 4.84, 13.57], [8.22, 6.21, 2.48], [9.61, 9.58, 11.8], [5.05, 4.05, 9.99], [9.38, 8.46, 8.96], [1.7, 7.47, 0.47], [0.23, 6.33, 3.31], [2.71, 13.59, 1.55], [5.82, 4.97, 4.67], [6.59, 2.4, 12.62], [0.89, 1.82, 7.32], [9.22, 14.29, 4.14]], "S": [[0.31, 8.2, 2.12], [12.72, 5.71, 0.38], [0.61, 12.32, 9.71], [2.06, 5.28, 0.45], [11.49, 9.69, 13.06], [13.58, 4.66, 8.65], [13.27, 1.09, 8.28], [7.7, 1.09, 11.19], [7.89, 4.82, 5.54], [6.17, 8.92, 9.54], [2.08, 5.92, 7.41], [7.28, 1.77, 7.52], [9.36, 9.4, 3.56], [4.55, 2.98, 11.93], [7.36, 8.22, 8.02], [14.19, 10.4, 6.64], [3.71, 8.38, 0.88], [10.22, 5.51, 7.63], [0.79, 12.41, 1.81], [9.39, 4.32, 2.23], [1.08, 11.18, 0.18], [4.83, 12.48, 9.13], [5.17, 6.58, 6.05], [7.68, 1.6, 3.96]], "Se": [[8.01, 12.71, 2.78], [8.98, 7.38, 0.57], [2.44, 5.52, 3.63], [2.35, 1.14, 3.01], [13.1, 4.68, 2.27], [4.22, 2.51, 2.58], [11.41, 9.33, 2.57], [13.37, 6.8, 5.34], [4.31, 11.87, 1.98], [7.31, 4.62, 9.58], [0.11, 2.48, 13.55], [5.88, 5.68, 2.41], [7.5, 9.97, 12.84], [12.84, 10.72, 11.69], [8.16, 9.61, 0.8], [2.59, 9.19, 8.95], [5.73, 7.37, 11.06], [6.63, 13.19, 13.49], [11.28, 1.04, 3.5], [2.07, 2.75, 9.15], [11.03, 2.71, 5.17], [6.52, 1.0, 0.24], [2.83, 0.17, 13.65], [3.94, 10.74, 12.38], [10.6, 2.59, 13.69], [2.53, 9.04, 5.18], [3.93, 6.15, 10.16], [1.71, 14.02, 6.54], [10.81, 12.86, 1.04], [0.49, 3.14, 5.43], [7.05, 12.37, 9.07], [11.91, 11.58, 2.69], [9.87, 10.67, 9.7], [9.65, 4.52, 12.73], [4.28, 2.59, 8.27], [0.69, 8.09, 12.69], [5.68, 13.27, 5.59], [10.51, 2.4, 9.41], [13.21, 9.01, 10.02], [6.94, 11.6, 4.56], [12.59, 11.93, 6.86], [11.03, 7.57, 7.49], [12.44, 13.37, 13.59], [0.41, 6.02, 11.54], [4.21, 14.12, 10.44], [11.07, 13.57, 11.69], [7.4, 4.49, 13.37], [3.64, 10.0, 7.01], [9.45, 7.32, 11.01], [9.56, 13.4, 6.32], [13.7, 2.1, 11.34], [8.97, 7.43, 4.44], [4.57, 2.97, 4.92]]}}, "density": {"method": "The volume that VASP's r²SCAN+rVV10 gave after the learned potential's quench.", "known_error": "It was about 4% under the measured density in 32 chalcogenide glasses and films.", "g_per_cm3": 3.77}, "thermal_conductivity": {"method": "Calculated by the harmonic theory of Allen and Feldman, in r²SCAN+rVV10 without spin, by our plane-wave PAW DFT code. That relaxed the cell's atoms again at its volume, to 0.003 eV/Å, and found its force constants by perturbation theory, at 300 eV and Γ. They were interpolated to 4×4×4 wavevectors, with the long-ranged forces of the Born charges. A mode's diffusivity sums its couplings to the others by the heat flux, and we gave that sum's delta function a Gaussian's standard deviation of 0.46 meV, which is four spacings of the lower half of the modes. The modes have Bose–Einstein statistics, and the structure is frozen at every temperature. Anharmonicity, the long free paths of sound waves, any electrons' heat and a film's interfaces are left out.", "known_error": "It usually reads low, and it failed its check on changes. For about 35 chalcogenide glasses and films at room temperature, it gave a median of about 0.75 of the measured value, and 0.6 to 1.15 for eight in ten. Most bulk selenides read about 0.7, as did Ge₂Sb₂Te₅, the best-measured film, while one laboratory's films and two Te-rich glasses mostly read high. It followed the changes among bulk Ge–Ga–Se glasses, but among like tellurides it did worse than assuming none. Other temperatures are unchecked, and many such glasses soften or crystallise below 600 K.", "at_300_k_w_per_m_k": 0.133, "along_x_y_and_z_at_300_k_w_per_m_k": [0.123, 0.148, 0.126], "by_temperature_w_per_m_k": {"100 K": 0.118, "150 K": 0.126, "200 K": 0.129, "250 K": 0.131, "300 K": 0.133, "400 K": 0.134, "500 K": 0.134, "600 K": 0.135}}, "dielectric_response": {"method": "Perturbation theory in r²SCAN+rVV10 by our DFT code, on one shifted k-point, with the ions' part from the harmonic modes at Γ. One soft mode can dominate that part in a cell.", "known_error": "These weren't checked against measurements, and defect levels in a quenched cell's gap can inflate them. In 99 chalcogenide cells the electronic constant was a median 6% above that of a method in VASP, and the static one 9%.", "electronic_dielectric_constant": 5.99, "static_dielectric_constant": 7.82, "mean_born_charges_e": {"Ge": 2.43, "S": -1.16, "Se": -0.53}}, "run_times": ["r²SCAN+rVV10 relaxation, perturbation theory with a field and Allen–Feldman sums in our DFT code (100 atoms): 886 s on 16 vCPUs (AMD EPYC)."]}